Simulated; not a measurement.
{"formula": "LiMn(PO4)F", "space_group": "P-1", "property": "altermagnetism and spin splitting", "method": {"name": "r²SCAN+U (U = 1.7 eV on Mn)", "program": "dft", "known_error": "Its classing of a given order agreed with a second analysis for all 137 antiferromagnets in our tests, so it is as sure as the calculated order and structure."}, "notes": ["The remaining notes are on the crystal's structure and ground state.", "In our tests on oxides, the gap in r²SCAN with a U missed measured ones by 0.5 eV on average, and was about as often too wide as too narrow.", "r²SCAN+U can choose the wrong magnetic order, or give one to a crystal that really has none."], "caution": "The crystal's structure or ground state is in some doubt; see the notes after the results.", "values": {"is_altermagnet": false, "largest_spin_moment_within_a_sphere_μB": 3.39}, "structure": {"cell": {"a": 5.151, "b": 5.255, "c": 7.22, "alpha": 110.08, "beta": 102.8, "gamma": 100.12}, "sites": [["Li", "2i", 0.0831, 0.438, 0.8145], ["Mn", "1a", 0, 0, 0], ["Mn", "1h", 0.5, 0.5, 0.5], ["P", "2i", 0.4493, 0.1259, 0.7649], ["O", "2i", 0.2383, 0.7648, 0.1237], ["O", "2i", 0.2953, 0.1698, 0.9304], ["O", "2i", 0.3475, 0.3156, 0.657], ["O", "2i", 0.363, 0.8179, 0.6141], ["F", "2i", 0.1107, 0.3206, 0.257]], "relaxed_in": "r²SCAN+U (U = 1.7 eV on Mn)", "starting_structure": "a calculated one from the Materials Project"}, "ground_state": {"method": "r²SCAN+U", "program": "dft", "energy_above_hull_meV_per_atom": 6, "magnetic_order": "antiferromagnetic"}, "notes_on_the_results": {"notes": ["In the calculated order, spins are opposed in all of the Mn1–Mn2 pairs at 3.68 Å and in all of the Mn1–Mn1 pairs at 5.15 Å. An element's sites are numbered as they come in the structure. The real crystal's pattern can be another.", "It isn't an altermagnet, since a translation takes one spin's atoms to the other's, which makes the two spins' bands the same at every k-point. None of the orders that were searched is one.", "The remaining notes are on the crystal's structure and ground state.", "Learned potentials relaxed some other structures of this formula and put them higher, and DFT didn't calculate them, so one may still be lower."]}}